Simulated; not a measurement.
{"formula": "RbSnBrCl2", "space_group": "P2_1/m", "property": "effective masses", "method": {"name": "r²SCAN+rVV10 without spin–orbit coupling or phonons, as the bare bands' conductivity masses, averaged over each edge's carriers at 300 K", "program": "The DFT code and BoltzTraP2 26.3.1", "known_error": "In our tests against HSE06 with spin–orbit coupling, r²SCAN's mean masses were 8% off for the electrons of 12 semiconductors and 13% off for the holes of nine, which were mostly too light."}, "notes": ["A carrier's mass is the harmonic mean over directions.", "The distance to the next band is the least at one k-point, among the states within 0.1 eV of the edge.", "Spin–orbit coupling on its heavy atoms can change the masses markedly.", "Values are capped at 50 mₑ. A heavier mass is only rough, and the interpolation's noise can make it far too light.", "Coordinates of k are in the reciprocal axes of the conventional cell.", "The remaining notes are on the crystal's structure and ground state.", "The gap of a halide in r²SCAN+rVV10 is typically 25 to 35% too narrow, by our tests."], "values": {"electron_mass_mₑ": 1.4, "electron_masses_by_direction_mₑ": {"at 6° from a": 0.7, "along b": 2.6, "at 6° from the normal to the ab plane": 3.9}, "electron_density_of_states_mass_mₑ": 2.4, "effective_density_of_conduction_states_at_300_K_per_cm3": 9.6e+19, "conduction_bottom_at": "near k = (0.5, 0.17, −0.5)", "distance_to_the_next_conduction_band_eV": 0.11, "hole_mass_mₑ": 1.0, "hole_masses_by_direction_mₑ": {"along a": 0.35, "along b": 7.9, "normal to the ab plane": "over 50"}, "hole_density_of_states_mass_mₑ": 5.0, "effective_density_of_valence_states_at_300_K_per_cm3": 2.8e+20, "valence_top_at": "near k = (0.5, 0.37, −0.03)", "distance_to_the_next_valence_band_eV": 0.0}, "structure": {"cell": {"a": 5.971, "b": 7.034, "c": 8.019, "beta": 104.9}, "sites": [["Rb", "2e", 0.1791, 0.25, 0.3106], ["Sn", "2e", 0.4022, 0.25, 0.8896], ["Br", "2e", 0.8509, 0.25, 0.8696], ["Cl", "4f", 0.3056, 0.5059, 0.6689]], "relaxed_in": "r²SCAN+rVV10", "starting_structure": "a calculated one, made by putting other elements into a structure from the Materials Project or the Crystallography Open Database and relaxing it with the learned potential PET-OMat"}, "ground_state": {"method": "r²SCAN+rVV10", "program": "dft", "energy_above_hull_meV_per_atom": 12, "magnetic_order": "none"}, "notes_on_the_results": {"notes": ["Holes, whose edge lies at a point near k = (0.5, 0.37, −0.03): 0.35 mₑ along a, 7.94 along b and 58 normal to the ab plane, with a harmonic mean of 1.00. Their density-of-states mass, with all bands and valleys, is 4.98 mₑ. At the edge's own wavevector, the next band lies 0.05 eV lower. Among the states within 0.1 eV of the edge, that vertical distance falls to zero."]}, "run_times": {"this_property": ["r²SCAN+rVV10 single point with band energies, 6 runs (10 atoms, 30 k-points): from 6 s (bands at 53 k-points) to 24 s (bands at 320 k-points) on 16 vCPUs (AMD EPYC), summing to 96 s.", "r²SCAN+rVV10 single point with band energies (10 atoms, 30 k-points, bands at 1 k-point): 7 s on 4 vCPUs (AMD EPYC).", "BoltzTraP2, band interpolation and Boltzmann transport (10 atoms, 5 bands, 826 irreducible k-points): 23 s on 4 vCPUs (AMD EPYC).", "Together these used 28 vCPU-minutes."]}}